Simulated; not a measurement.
{"formula": "Ba2Si2Te5", "space_group": "Pna2_1", "property": "electric field gradients and quadrupole couplings", "method": {"name": "r²SCAN+rVV10", "program": "dft", "known_error": "In our tests on 74 crystals, 83 quadrupole couplings of various elements lay typically 10% from the measured ones, and within 25% four times in five, though small ones can be far off."}, "notes": ["The gradients are for atoms at rest. Vzz is the tensor's principal value of largest size. A coupling is the size of eQVzz/h, for the isotope's tabulated quadrupole moment Q (Stone, IAEA, INDC(NDS)-0833, 2021). A site's number counts its element's sites in the structure's order.", "Spin–orbit coupling is left out, which can move the gradients at and beside Te. In our tests it moved some heavy elements' by next to nothing, and Bi's in Bi₂Se₃ by over half.", "The remaining notes are on the crystal's structure and ground state.", "The gap in r²SCAN+rVV10 is typically 20 to 30% too narrow, by our tests."], "structure": {"cell": {"a": 13.396, "b": 9.128, "c": 9.915}, "sites": [["Ba", "4a", 0.1657, 0.1051, 0], ["Ba", "4a", 0.1808, 0.0638, 0.4818], ["Si", "4a", 0.022, 0.3242, 0.6928], ["Si", "4a", 0.0605, 0.5282, 0.3553], ["Te", "4a", 0.0049, 0.9471, 0.2357], ["Te", "4a", 0.0514, 0.6723, 0.9535], ["Te", "4a", 0.081, 0.6998, 0.5499], ["Te", "4a", 0.2093, 0.3473, 0.7193], ["Te", "4a", 0.2059, 0.384, 0.2631]], "relaxed_in": "r²SCAN+rVV10", "starting_structure": "a guess, made by putting other elements into another crystal's structure, and relaxing or resizing it with learned potentials"}, "values": {"sites": {"Ba1": {"Vzz_1e21_V_per_m2": 4.93, "asymmetry": 0.16, "Vzz_axis": "at 75° to its shortest bond (to Te)", "isotope": "137Ba", "quadrupole_coupling_size_MHz": 28.1, "highest_NQR_line_MHz": 14.1}, "Ba2": {"Vzz_1e21_V_per_m2": 4.05, "asymmetry": 0.38, "Vzz_axis": "at 75° to its shortest bond (to Te)", "isotope": "137Ba", "quadrupole_coupling_size_MHz": 23.1, "highest_NQR_line_MHz": 11.8}, "Si1": {"Vzz_1e21_V_per_m2": -2.79, "asymmetry": 0.66}, "Si2": {"Vzz_1e21_V_per_m2": 2.66, "asymmetry": 0.65}, "Te1": {"Vzz_1e21_V_per_m2": 47.1, "asymmetry": 0.04}, "Te2": {"Vzz_1e21_V_per_m2": -48.5, "asymmetry": 0.54}, "Te3": {"Vzz_1e21_V_per_m2": 50.9, "asymmetry": 0.23}, "Te4": {"Vzz_1e21_V_per_m2": 51.4, "asymmetry": 0.27}, "Te5": {"Vzz_1e21_V_per_m2": 49.9, "asymmetry": 0.07}}}, "ground_state": {"method": "r²SCAN+rVV10", "program": "dft", "energy_above_hull_meV_per_atom": 0, "magnetic_order": "none"}, "run_times": {"this_property": ["r²SCAN+rVV10 single point with electric field gradients (36 atoms, 36 k-points): 64 s on 16 vCPUs (AMD EPYC)."]}}